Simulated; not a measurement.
{"material": "amorphous SiO₂/largely crystalline HfO₂ with an oxide layer of 50% Ge and 50% Ho", "family": "dipole layers between amorphous silica and largely crystalline hafnia", "design": {"dopant": "Ho", "codopant": "Ge", "share": 50}, "added_cations_1e14_per_cm2": {"Ge": 3.63, "Ho": 3.63}, "method": "Learned potentials made this structure. NEP89 quenched the two films, and PET-MAD relaxed them, and then, with every mass set to 25 u, melted the middle of the stack at 5000 K, held it at 3200 K for 4.5 ps, cooled it to 1400 K in 9 ps and then to 100 K, and relaxed it. r²SCAN in our DFT code at 500 eV (PAW, Γ point, dipole correction) then relaxed it for up to 12 steps, towards 0.12 eV/Å. Atoms tagged 0 stayed where the potentials put them, and those tagged 2 moved as one body. The undoped stacks' and crystalline oxides' values were calculated beforehand in our DFT code, with the same PAW files. A threshold shift is the vacuum step of a blank, which is the same stack with a layer of HfO₂, less this stack's. The learned potential is poor for open 4f shells, so it melted Y in place of Ho, and only the DFT relaxation tells the two apart. There Ho is trivalent, with its 4f electrons held in the core, so their levels are left out of the gap.", "check_against_measurements": "This method missed its check: for six elements, differences between mean shifts were 0.32 V off, where 0.25 was allowed and predicting no change gives 0.44. That supports a large change's direction, and not its size. The other quantities are unchecked. No measured shift was compared for Ge. No measured shift was compared for Ho.", "limits": "There is no silicon channel, gate metal or fixed charge, and the layer was put at the interface by hand. The potentials have no explicit long-range electrostatics. PET-MAD's energies favour large dipoles more than r²SCAN's do, so it probably exaggerates differences between layers. The slab's free faces can set its gap. The melt's height is fixed by an assumed volume for each oxide, which the added thickness mostly repeats.", "note": "This is one small glass. Its step scatters from glass to glass by 0.6 to 1.2 V, depending on the layer, so only the mean of many is a prediction. A state's shares are as our DFT code divides it among the atoms, and another division would give other shares.", "caution": "Some of these results are doubtful; see the notes after them.", "zero_of_the_shifts": "The blank only adds HfO₂ to HfO₂, which should shift nothing, yet its vacuum step lies 0.26 ± 0.05 V from that of the stack with no layer, for an unknown cause. So the zero of these shifts is unsure by about that much, and those from the blank were mostly more negative than the measured ones. This layer's mean shift is negative from the blank and positive from the stack with no layer, so the calculation doesn't show which way it moves a threshold.", "threshold_shift_of_all_cells_V": {"mean": -0.225, "standard_error": 0.069, "cells": 126, "mean_from_the_stack_with_no_layer": 0.033}, "r2SCAN": {"vacuum_step_hafnia_less_silica_eV": -1.265, "slab_gap_eV": 4.105, "highest_filled_state_shares": {"Si": 0.0, "O": 0.95, "Hf": 0.04, "Ho": 0.01, "Ge": 0.0}, "lowest_empty_state_shares": {"Si": 0.0, "O": 0.41, "Hf": 0.58, "Ho": 0.0, "Ge": 0.01}, "threshold_shift_V": -0.647, "largest_force_left_eV_per_angstrom": 0.052, "dopants": {"Ge": {"effective_coordination_number": 3.96, "oxygen_bond_angstrom": 1.751, "share_of_its_oxygens_on_Si": 0.47, "share_of_its_oxygens_on_Hf": 0.33}, "Ho": {"effective_coordination_number": 5.38, "oxygen_bond_angstrom": 2.257, "share_of_its_oxygens_on_Si": 0.48, "share_of_its_oxygens_on_Hf": 0.48}}, "Si_O_Si_bridges": 40, "oxygens_on_one_Si": 16, "O_O_bonds": 0}, "structure_from_the_learned_potentials": {"cell_angstrom": [10.5, 10.5, 29.0], "elements": "Si Si O O O O Si Si O Si Si Si O O Si O O O O O Si Si Si O Si Si O O Si Si O Si O O O O O Si Si O O O O O O O O O O O Si O Si O O O Si O O O Si O O O O O O O O Si Si O O O O O O O O Hf Hf O Hf Hf O O Hf O O Hf Hf O O O Hf O O O O O O O Hf O O Hf Hf Hf Hf O O Hf Hf O O O Hf Hf O O O O O O Hf O O Hf Hf O O O O Hf O O Hf O O O Hf O Hf O Ho O O O Ge Ge Ge O Ho O Ho O O O O O O O O Ge Ho O", "tags": "0101000101110111110101010110000011101111000110111011010110100001100110101222221122222221122112121212111111122221122122211121221212122111112211111111111111111111111111", "positions_angstrom": [[0.085, 1.847, 6.215], [1.084, 8.28, 9.343], [5.733, 1.923, 8.878], [1.354, 3.271, 11.309], [9.48, 2.924, 5.584], [9.494, 8.159, 6.155], [8.336, 3.964, 6.211], [1.804, 10.334, 11.699], [6.788, 7.422, 5.925], [2.834, 2.645, 11.164], [6.901, 2.034, 10.022], [6.684, 10.487, 12.46], [6.843, 3.628, 5.636], [1.697, 9.137, 10.584], [5.779, 8.049, 10.905], [5.251, 6.85, 11.912], [8.568, 7.925, 18.178], [0.312, 0.34, 12.105], [8.656, 5.58, 6.106], [0.209, 2.577, 16.257], [0.212, 9.227, 6.506], [0.365, 3.932, 12.395], [4.4, 2.756, 8.483], [1.097, 8.416, 18.271], [8.275, 7.118, 6.587], [8.574, 7.228, 9.77], [2.653, 1.04, 11.012], [4.267, 8.167, 5.144], [3.259, 9.254, 5.894], [3.869, 7.798, 8.262], [1.657, 8.867, 5.783], [5.261, 3.991, 5.897], [9.192, 3.622, 12.156], [8.431, 5.841, 10.594], [10.202, 8.726, 13.508], [4.216, 2.88, 5.272], [5.664, 9.401, 11.815], [0.228, 3.884, 15.272], [8.609, 8.078, 16.529], [3.602, 3.194, 9.824], [1.594, 2.156, 5.666], [10.28, 0.24, 6.019], [2.362, 7.375, 8.69], [4.83, 8.023, 9.578], [2.612, 10.0, 13.08], [8.092, 7.309, 8.207], [8.346, 1.594, 9.368], [3.655, 3.051, 12.489], [7.158, 3.592, 10.467], [3.715, 9.208, 7.464], [8.594, 4.279, 10.757], [7.356, 8.043, 10.489], [5.203, 6.975, 5.823], [10.17, 7.841, 16.083], [8.313, 3.641, 7.791], [9.411, 0.769, 14.339], [9.693, 10.178, 13.127], [0.012, 2.103, 7.817], [10.178, 7.579, 9.871], [4.516, 6.73, 7.263], [3.172, 1.799, 5.943], [5.078, 5.465, 5.197], [3.427, 1.845, 7.554], [0.423, 5.5, 12.431], [9.802, 3.804, 9.772], [3.462, 0.288, 5.387], [4.916, 3.97, 7.509], [6.204, 3.563, 13.517], [6.572, 1.295, 11.436], [9.313, 2.744, 8.685], [4.274, 6.866, 13.224], [0.502, 9.185, 8.125], [4.649, 1.236, 17.47], [4.39, 4.284, 22.044], [1.914, 2.528, 23.801], [4.723, 6.033, 23.855], [9.973, 2.526, 23.856], [1.914, 6.031, 23.802], [8.141, 9.581, 16.097], [10.035, 7.805, 19.714], [3.28, 9.53, 22.328], [7.163, 9.532, 23.8], [5.868, 7.779, 23.43], [0.616, 4.276, 23.431], [4.39, 0.781, 22.044], [1.862, 7.781, 21.843], [0.615, 7.777, 23.43], [3.28, 2.65, 20.246], [7.184, 4.07, 18.863], [0.619, 0.777, 23.431], [8.531, 9.529, 22.328], [0.778, 0.035, 16.326], [3.447, 5.735, 20.227], [9.643, 0.778, 22.043], [6.17, 2.874, 17.503], [7.113, 7.777, 21.843], [3.895, 3.137, 15.381], [1.914, 9.529, 23.801], [8.818, 6.112, 20.242], [7.164, 6.032, 23.803], [0.378, 3.127, 19.725], [8.244, 9.375, 20.191], [5.488, 4.618, 19.945], [7.108, 0.845, 17.678], [8.507, 2.457, 20.3], [0.591, 0.879, 19.838], [2.056, 4.214, 19.575], [3.279, 6.033, 22.328], [5.865, 0.78, 23.431], [4.722, 9.53, 23.855], [7.16, 2.529, 23.8], [5.938, 10.274, 16.267], [9.259, 0.961, 16.462], [9.973, 6.027, 23.853], [1.863, 4.28, 21.845], [2.171, 8.209, 15.413], [8.53, 2.527, 22.329], [8.53, 6.028, 22.328], [4.72, 2.533, 23.856], [7.85, 6.829, 15.852], [9.564, 0.797, 18.518], [3.336, 9.418, 20.132], [9.64, 4.276, 22.044], [5.801, 10.03, 19.749], [3.28, 2.532, 22.328], [7.112, 0.779, 21.844], [5.818, 2.141, 19.642], [5.865, 4.281, 23.432], [9.119, 4.277, 19.455], [7.11, 4.281, 21.845], [5.94, 6.487, 19.674], [1.863, 0.782, 21.843], [9.641, 7.779, 22.041], [6.672, 8.259, 19.279], [0.31, 9.508, 20.376], [6.511, 4.511, 16.294], [7.496, 0.811, 19.677], [2.248, 3.755, 17.686], [4.391, 7.782, 22.042], [9.973, 9.527, 23.855], [4.162, 0.812, 19.489], [0.956, 6.254, 19.616], [2.679, 7.554, 19.4], [6.413, 0.442, 14.005], [2.472, 1.689, 16.579], [2.745, 7.281, 12.994], [9.162, 4.433, 14.958], [2.176, 0.876, 18.658], [8.121, 5.129, 16.264], [1.029, 8.849, 16.592], [3.352, 9.133, 14.394], [4.707, 4.172, 18.197], [0.778, 6.94, 13.915], [3.372, 6.933, 17.755], [3.407, 5.186, 16.486], [3.934, 10.331, 15.547], [9.278, 4.895, 17.573], [4.771, 8.082, 14.254], [5.943, 8.742, 17.429], [8.262, 10.117, 12.328], [4.253, 5.46, 14.1], [7.812, 2.297, 15.994], [0.602, 3.19, 13.823], [4.55, 3.687, 13.836], [7.931, 2.498, 13.834], [1.239, 5.139, 15.466]]}, "structure_after_r2SCAN": {"cell_angstrom": [10.5, 10.5, 29.0], "elements": "Si Si O O O O Si Si O Si Si Si O O Si O O O O O Si Si Si O Si Si O O Si Si O Si O O O O O Si Si O O O O O O O O O O O Si O Si O O O Si O O O Si O O O O O O O O Si Si O O O O O O O O Hf Hf O Hf Hf O O Hf O O Hf Hf O O O Hf O O O O O O O Hf O O Hf Hf Hf Hf O O Hf Hf O O O Hf Hf O O O O O O Hf O O Hf Hf O O O O Hf O O Hf O O O Hf O Hf O Ho O O O Ge Ge Ge O Ho O Ho O O O O O O O O Ge Ho O", "tags": "0101000101110111110101010110000011101111000110111011010110100001100110101222221122222221122112121212111111122221122122211121221212122111112211111111111111111111111111", "positions_angstrom": [[0.085, 1.847, 6.215], [1.1, 8.281, 9.324], [5.733, 1.923, 8.878], [1.369, 3.331, 11.127], [9.48, 2.924, 5.584], [9.494, 8.159, 6.155], [8.336, 3.964, 6.211], [1.835, 10.408, 11.559], [6.788, 7.422, 5.925], [2.843, 2.694, 11.076], [6.912, 2.081, 9.997], [6.736, 10.528, 12.381], [6.843, 3.628, 5.636], [1.741, 9.163, 10.518], [5.842, 8.121, 10.826], [5.386, 6.89, 11.81], [8.698, 8.016, 17.881], [0.338, 0.44, 11.901], [8.656, 5.58, 6.106], [0.322, 2.705, 16.05], [0.212, 9.227, 6.506], [0.432, 4.034, 12.226], [4.4, 2.756, 8.483], [1.228, 8.531, 17.989], [8.275, 7.118, 6.587], [8.598, 7.283, 9.75], [2.688, 1.099, 10.858], [4.267, 8.167, 5.144], [3.259, 9.254, 5.894], [3.869, 7.798, 8.262], [1.657, 8.867, 5.783], [5.261, 3.991, 5.897], [9.252, 3.71, 12.051], [8.395, 5.912, 10.578], [10.326, 8.839, 13.33], [4.216, 2.88, 5.272], [5.685, 9.483, 11.717], [0.347, 4.016, 15.073], [8.739, 8.184, 16.238], [3.652, 3.289, 9.798], [1.594, 2.156, 5.666], [10.28, 0.24, 6.019], [2.362, 7.375, 8.69], [4.862, 8.063, 9.534], [2.647, 10.098, 12.938], [8.092, 7.309, 8.207], [8.361, 1.607, 9.386], [3.607, 3.066, 12.443], [7.171, 3.646, 10.4], [3.715, 9.208, 7.464], [8.596, 4.355, 10.68], [7.418, 8.166, 10.434], [5.203, 6.975, 5.823], [10.301, 7.917, 15.824], [8.313, 3.641, 7.791], [9.471, 0.906, 14.103], [9.753, 10.264, 12.945], [0.012, 2.103, 7.817], [10.204, 7.583, 9.863], [4.516, 6.73, 7.263], [3.172, 1.799, 5.943], [5.078, 5.465, 5.197], [3.427, 1.845, 7.554], [0.491, 5.602, 12.23], [9.799, 3.883, 9.694], [3.462, 0.288, 5.387], [4.916, 3.97, 7.509], [6.268, 3.598, 13.253], [6.626, 1.374, 11.43], [9.313, 2.744, 8.685], [4.353, 6.925, 13.068], [0.502, 9.185, 8.125], [4.796, 1.34, 17.204], [4.574, 4.413, 21.72], [2.097, 2.657, 23.478], [4.906, 6.162, 23.532], [10.156, 2.655, 23.532], [2.097, 6.16, 23.478], [8.302, 9.69, 15.835], [10.185, 7.935, 19.41], [3.463, 9.659, 22.005], [7.346, 9.661, 23.476], [6.051, 7.908, 23.106], [0.8, 4.405, 23.107], [4.574, 0.91, 21.721], [2.046, 7.91, 21.519], [0.799, 7.906, 23.106], [3.46, 2.796, 19.931], [7.339, 4.186, 18.538], [0.802, 0.906, 23.108], [8.714, 9.658, 22.005], [0.891, 0.157, 16.052], [3.608, 5.862, 19.919], [9.826, 0.907, 21.72], [6.291, 3.013, 17.182], [7.296, 7.906, 21.519], [4.1, 3.215, 15.244], [2.097, 9.658, 23.478], [8.976, 6.241, 19.924], [7.348, 6.161, 23.479], [0.53, 3.258, 19.409], [8.424, 9.489, 19.875], [5.64, 4.719, 19.635], [7.267, 0.961, 17.356], [8.669, 2.581, 19.98], [0.751, 1.0, 19.561], [2.197, 4.355, 19.271], [3.463, 6.162, 22.005], [6.049, 0.908, 23.107], [4.905, 9.658, 23.532], [7.344, 2.658, 23.477], [6.036, 10.364, 16.028], [9.37, 1.084, 16.221], [10.157, 6.156, 23.53], [2.046, 4.409, 21.522], [2.279, 8.281, 15.187], [8.713, 2.656, 22.006], [8.714, 6.157, 22.004], [4.903, 2.662, 23.533], [7.971, 6.962, 15.527], [9.707, 0.89, 18.257], [3.503, 9.538, 19.816], [9.824, 4.404, 21.721], [5.976, 10.155, 19.443], [3.463, 2.661, 22.005], [7.296, 0.908, 21.52], [5.983, 2.269, 19.328], [6.048, 4.41, 23.108], [9.263, 4.409, 19.132], [7.294, 4.41, 21.522], [6.106, 6.59, 19.404], [2.046, 0.911, 21.52], [9.824, 7.908, 21.718], [6.836, 8.358, 18.997], [0.477, 9.633, 20.088], [6.63, 4.666, 15.985], [7.664, 0.933, 19.357], [2.398, 3.863, 17.39], [4.575, 7.91, 21.718], [10.156, 9.656, 23.532], [4.333, 0.934, 19.195], [1.11, 6.35, 19.306], [2.824, 7.678, 19.096], [6.469, 0.453, 13.934], [2.594, 1.81, 16.34], [2.838, 7.326, 12.776], [9.295, 4.565, 14.686], [2.329, 0.999, 18.378], [8.241, 5.272, 15.966], [1.126, 8.969, 16.316], [3.446, 9.236, 14.212], [4.852, 4.316, 17.89], [0.891, 7.037, 13.702], [3.525, 7.054, 17.469], [3.536, 5.303, 16.23], [4.002, 10.43, 15.36], [9.418, 5.056, 17.263], [4.834, 8.15, 14.088], [6.101, 8.807, 17.157], [8.293, 10.115, 12.216], [4.337, 5.517, 13.934], [7.973, 2.5, 15.767], [0.743, 3.304, 13.639], [4.642, 3.748, 13.66], [8.034, 2.638, 13.645], [1.368, 5.268, 15.244]]}, "notes_on_the_results": {"known_limit": "Where our DFT code holds a lanthanide's 4f shell in the core, it uses pslibrary's PAW files with an added f projector. That projector was set by agreement with VASP, so a repeat in VASP isn't wholly independent. "}, "run_times": ["melt and quench of 2 cells with the learned potential PET-MAD, 64 runs (166 atoms): 2,345 to 5,804 s each on 4 vCPUs (AMD EPYC, Intel Xeon).", "r²SCAN relaxation in our DFT code, 127 runs (166 atoms): 104 to 1,293 s each on 16 vCPUs (AMD EPYC, Intel Xeon).", "HSE06 single point in our DFT code, 4 runs (166 atoms): 643 to 992 s each on 16 vCPUs (AMD EPYC)."]}